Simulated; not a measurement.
{"formula": "Sr2MgPd4Bi3", "space_group": "P-4m2", "property": "Bader charges", "method": {"name": "r²SCAN+rVV10, with Bader's analysis of the density", "program": "our DFT code", "known_error": "In our tests on over 100 crystals, our DFT code's and VASP's mean charges of an element differed by 0.01 e in the median, and by about 0.3 e at most, in perchlorates, where our DFT code's match a calculation with all the electrons."}, "notes": ["Sites are numbered by element in the order of the structure's list, and are given only where an element's atoms differ by 0.05 e or more.", "A Bader charge is not an oxidation state: in a salt it's usually smaller, and in an alloy it also counts how the atoms share the space.", "Our own script averages the atoms' charges, and gives any maximum of the density on a bond between two like atoms of a non-metal or metalloid to those atoms.", "Electrons between the atoms, as in an electride, count as an atom's unless the density has a maximum there.", "The values leave out spin–orbit coupling."], "structure": {"cell": {"a": 4.675, "c": 11.036}, "sites": [["Sr", "2g", 0, 0.5, 0.2626], ["Mg", "1a", 0, 0, 0], ["Pd", "1c", 0.5, 0.5, 0.5], ["Pd", "1d", 0, 0, 0.5], ["Pd", "2g", 0, 0.5, 0.8744], ["Bi", "1b", 0.5, 0.5, 0], ["Bi", "2g", 0, 0.5, 0.6308]], "relaxed_in": "r²SCAN+rVV10", "starting_structure": "a calculated one from the Alexandria database"}, "values": {"mean_charges_e": {"Sr": 1.41, "Mg": 1.47, "Pd": -0.93, "Bi": -0.19}, "charges_of_unlike_sites_e": {"Pd1": -0.58, "Pd2": -0.57, "Pd3": -1.28, "Bi1": -0.32, "Bi2": -0.13}, "mean_basin_volumes_Å3": {"Sr": 20.3, "Mg": 7.9, "Pd": 26.3, "Bi": 29.2}}, "ground_state": {"method": "r²SCAN+rVV10", "program": "our DFT code", "energy_above_hull_meV_per_atom": 51, "magnetic_order": "none"}, "run_times": {"this_property": ["Our DFT code, r²SCAN+rVV10 single point with Bader charges (10 atoms, 384 k-points): 48 s on 4 vCPUs (AMD EPYC)."]}}